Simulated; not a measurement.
{"formula": "Tl3Fe2Se4", "space_group": "C2/m", "property": "orbital make-up of the electronic states", "method": {"name": "r²SCAN+rVV10, with Löwdin's projections of the states", "program": "our DFT code", "known_error": "In our tests on 61 crystals, our DFT code and VASP agreed within 0.05 eV on a centre and 1 point on a share nine times in ten, but another choice of orbitals often changes a share by 10 to 60% of itself, and typically moves a centre by 0.1 eV, or by 0.3 for an early metal's d and 0.7 for a metal's p."}, "notes": ["Our DFT code projects the states on free atoms' orbitals, made orthogonal by Löwdin's method, and our own script averages over energy, so counts and shares are approximate.", "A shell's centre is the mean energy of the middle 80% of its filled states, over all its element's atoms, and its marks are the means around their 10% and 90% points. Its count includes its share of the bonds, so a formally empty shell has one too.", "Energies are from the valence-band top, and states are counted down to −12 eV, or −17 for Tl 6s, Tl 6p and Se 4p. A shell may have gaps between its marks, so its centre is a mean and needn't be a level. Weight in a distant band can pull a mark far out, and the centre too.", "The shares of the highest filled and the lowest empty state are means over any states that are degenerate with them. Those within 0.3 eV can differ, since a flatter band nearby can outweigh that state.", "The rest of the states lies in shells that aren't named, such as most elements' outer s, or in no orbital, as between the atoms. Most metals' empty p shells aren't projected on, so their neighbours' counts and shares take in part of that weight.", "These states are calculated without spin–orbit coupling, which would split Se 4p and Tl 6p.", "The remaining notes are on the crystal's structure and ground state.", "r²SCAN's large moments can open a gap in a chalcogenide or pnictide of Fe, Co or Ni that is really a metal, as FeSe is, though a real gap may also be over twice as wide.", "r²SCAN+rVV10 can choose the wrong magnetic order, or give one to a crystal that really has none."], "caution": "The crystal's structure or ground state is in some doubt; see the notes after the results.", "structure": {"cell": {"a": 14.887, "b": 3.992, "c": 9.41, "beta": 120.11}, "sites": [["Tl", "2a", 0, 0, 0], ["Tl", "4i", 0.3719, 0, 0.2525], ["Fe", "4i", 0.2992, 0, 0.6165], ["Se", "4i", 0.1163, 0, 0.4109], ["Se", "4i", 0.3055, 0, 0.8707]], "relaxed_in": "r²SCAN+rVV10", "starting_structure": "a calculated one from the Alexandria database"}, "values": {"filled_shells": {"Tl 6s": {"electrons_per_atom": 1.9, "centre_eV": -4.7, "lower_mark_eV": -6.3, "upper_mark_eV": -1.1}, "Tl 6p": {"electrons_per_atom": 1.0, "centre_eV": null, "lower_mark_eV": null, "upper_mark_eV": -0.9}, "Fe 3d": {"electrons_per_atom": 6.4, "centre_eV": -3.51, "lower_mark_eV": -5.0, "upper_mark_eV": -1.0}, "Se 4p": {"electrons_per_atom": 4.6, "centre_eV": -2.74, "lower_mark_eV": -5.4, "upper_mark_eV": -0.8}}, "shares_within_0.3_eV_of_the_valence_band_top_percent": {"Se 4p": 51, "Fe 3d": 19, "Tl 6s": 17, "Tl 6p": 9, "the rest": 4}, "shares_within_0.3_eV_of_the_conduction_band_bottom_percent": {"Fe 3d": 70, "Se 4p": 16, "Tl 6p": 7, "Tl 6s": 1, "the rest": 6}, "shares_of_the_highest_filled_state_percent": {"Se 4p": 46, "Fe 3d": 26, "Tl 6s": 13, "Tl 6p": 12, "the rest": 4}, "shares_of_the_lowest_empty_state_percent": {"Fe 3d": 65, "Se 4p": 18, "Tl 6p": 8, "Tl 6s": 1, "the rest": 8}}, "ground_state": {"method": "r²SCAN+rVV10", "program": "our DFT code", "energy_above_hull_meV_per_atom": 9, "magnetic_order": "antiferromagnetic"}, "notes_on_the_results": {"notes": ["Part of Tl 6p lies far down, among the s bands, which pull its lower mark down to −12.9 eV, and can pull its centre too, which comes out at −4.20 eV, so neither is given as a value.", "The remaining notes are on the crystal's structure and ground state.", "In its magnetic order, a distortion strains the crystal by up to 1.8% and shifts atoms by up to 0.09 Å, which is averaged out in the structure that is given."]}, "run_times": {"this_property": ["Our DFT code, r²SCAN+rVV10 single point with density of states (18 atoms, 4×4×4 k-mesh, 448-point k-mesh for the density of states, spin-polarised): 3.6 min on 16 vCPUs (AMD EPYC)."]}}